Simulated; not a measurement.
{"formula": "NH4NiGa2(PO4)3·2H2O", "space_group": "C2/c", "property": "electric field gradients and quadrupole couplings", "method": {"name": "r²SCAN+U (U = 2.4 eV on Ni)", "program": "our DFT code", "known_error": "In our tests on 74 crystals, none a known magnet or with a U, 83 quadrupole couplings lay typically 10% from the measured ones, but small ones can be far off, and in four salts with nearly degenerate d orbitals Fe's Mössbauer splittings were mostly 1.6 to 3 times too large."}, "notes": ["The gradients are for atoms at rest. Vzz is the tensor's principal value of largest size. A coupling is the size of eQVzz/h, for the isotope's tabulated quadrupole moment Q (Stone, IAEA, INDC(NDS)-0833, 2021). A site's number counts its element's sites in the structure's order.", "The gradient at Ni is less sure than the known error says. In our repeats of gradients over 0.3 × 10²¹ V/m² that passed our other checks, our DFT code's and VASP's sizes differed by over a quarter at 17 of 48 sites of Ni and 12 of 44 of Ir, against 4% of all others.", "The gradients are those of the magnetic state, whose order, uneven filling of the orbitals or slight distortion can give a site a gradient or an asymmetry that the structure's symmetry forbids. Where it makes a site's atoms differ, the largest is given. An NQR line leaves out the hyperfine field of that order, which would split it.", "Our tests had no ²H, and no ¹⁴N in a molecule. Where water or a CH₃, NH₃ or NH₄ group turns, a measured coupling is an average, and can be far smaller.", "The remaining notes are on the crystal's structure and ground state.", "In our tests on oxides of divalent Mn or Ni, the gap in r²SCAN with a U was mostly too narrow, by up to 1.8 eV.", "r²SCAN+U can choose the wrong magnetic order, or give one to a crystal that really has none."], "caution": "Some of these results are doubtful; see the notes after them.", "values": {"sites": {"N": {"Vzz_1e21_V_per_m2": -0.98, "asymmetry": 0.83, "isotope": "14N", "quadrupole_coupling_size_MHz": 0.485, "highest_NQR_line_MHz": 0.465}, "H1": {"Vzz_1e21_V_per_m2": 3.35, "asymmetry": 0.01, "isotope": "2H", "quadrupole_coupling_size_MHz": 0.231, "highest_NQR_line_MHz": 0.174}, "H2": {"Vzz_1e21_V_per_m2": 2.72, "asymmetry": 0.02, "isotope": "2H", "quadrupole_coupling_size_MHz": 0.188, "highest_NQR_line_MHz": 0.142}, "H3": {"Vzz_1e21_V_per_m2": 3.43, "asymmetry": 0.14, "isotope": "2H", "quadrupole_coupling_size_MHz": 0.237, "highest_NQR_line_MHz": 0.186}, "H4": {"Vzz_1e21_V_per_m2": 3.69, "asymmetry": 0.12, "isotope": "2H", "quadrupole_coupling_size_MHz": 0.255, "highest_NQR_line_MHz": 0.199}, "Ni": {"Vzz_1e21_V_per_m2": 0.49, "asymmetry": 0.75, "isotope": "61Ni", "quadrupole_coupling_size_MHz": 1.92, "highest_NQR_line_MHz": 1.04}, "Ga": {"Vzz_1e21_V_per_m2": -1.93, "asymmetry": 0.66, "Vzz_axis": "at 38° to its shortest bond (to O)", "isotope": "69Ga", "quadrupole_coupling_size_MHz": 7.99, "highest_NQR_line_MHz": 4.28}, "P1": {"Vzz_1e21_V_per_m2": -0.37, "asymmetry": 0.9}, "P2": {"Vzz_1e21_V_per_m2": -2.05, "asymmetry": 0.44}, "O1": {"Vzz_1e21_V_per_m2": 10.8, "asymmetry": 0.42, "isotope": "17O", "quadrupole_coupling_size_MHz": 6.69, "highest_NQR_line_MHz": 1.94}, "O2": {"Vzz_1e21_V_per_m2": 8.84, "asymmetry": 0.75, "isotope": "17O", "quadrupole_coupling_size_MHz": 5.47, "highest_NQR_line_MHz": 1.51}, "O3": {"Vzz_1e21_V_per_m2": 9.11, "asymmetry": 0.49, "isotope": "17O", "quadrupole_coupling_size_MHz": 5.64, "highest_NQR_line_MHz": 1.62}, "O4": {"Vzz_1e21_V_per_m2": -14.2, "asymmetry": 0.68, "isotope": "17O", "quadrupole_coupling_size_MHz": 8.78, "highest_NQR_line_MHz": 2.45}, "O5": {"Vzz_1e21_V_per_m2": 10.3, "asymmetry": 0.79, "isotope": "17O", "quadrupole_coupling_size_MHz": 6.35, "highest_NQR_line_MHz": 1.74}, "O6": {"Vzz_1e21_V_per_m2": 9.32, "asymmetry": 0.5, "isotope": "17O", "quadrupole_coupling_size_MHz": 5.77, "highest_NQR_line_MHz": 1.66}, "O7": {"Vzz_1e21_V_per_m2": 11.3, "asymmetry": 0.4, "isotope": "17O", "quadrupole_coupling_size_MHz": 7.02, "highest_NQR_line_MHz": 2.05}}}, "structure": {"cell": {"a": 13.309, "b": 10.105, "c": 8.89, "beta": 107.51}, "sites": [["N", "4e", 0, 0.127, 0.25], ["H", "8f", 0.0373, 0.1867, 0.3422], ["H", "8f", 0.0523, 0.0655, 0.2184], ["H", "8f", 0.1404, 0.2756, 0.0438], ["H", "8f", 0.1456, 0.1276, 0.9934], ["Ni", "4e", 0, 0.7754, 0.25], ["Ga", "8f", 0.171, 0.4261, 0.5683], ["P", "4e", 0, 0.5008, 0.25], ["P", "8f", 0.211, 0.1267, 0.6797], ["O", "8f", 0.0575, 0.4085, 0.3853], ["O", "8f", 0.073, 0.4012, 0.6994], ["O", "8f", 0.1001, 0.1011, 0.687], ["O", "8f", 0.0987, 0.2036, 0.9814], ["O", "8f", 0.2053, 0.4086, 0.1609], ["O", "8f", 0.2274, 0.0411, 0.5458], ["O", "8f", 0.2365, 0.2724, 0.657]], "relaxed_in": "r²SCAN+U (U = 2.4 eV on Ni)", "starting_structure": "a calculated one from the Materials Project"}, "ground_state": {"method": "r²SCAN+U", "program": "our DFT code", "energy_above_hull_meV_per_atom": 0, "magnetic_order": "ferromagnetic", "kind_of_order_is_decided_in_this_method": false}, "notes_on_the_results": {"notes": ["By Löwdin's projections, Ga's p orbital along the axis of Vzz holds 0.40 electrons, and the two across it 0.41 each on average. These counts move charge from anions to cations, so they compare only between sites with like neighbours, and to about 0.03 electron. In our tests an imbalance of under 0.2 electron followed the gradient poorly.", "Where the asymmetry is near 1, Vzz's sign and axis say little.", "The remaining notes are on the crystal's structure and ground state.", "The magnetic order is undecided, since the lowest states are too close to rank with confidence.", "The gap depends on the order: in r²SCAN+U and on the same k-points, another state, with opposed spins and no net moment, has a gap that is 0.05 eV wider."]}, "run_times": {"this_property": ["Our DFT code, r²SCAN+U single point with electric field gradients (58 atoms, 72 k-points, spin-polarised): 89 s on 16 vCPUs (AMD EPYC).", "Our DFT code, r²SCAN+U single point (58 atoms, 72 k-points, spin-polarised): 1.8 min on 16 vCPUs (AMD EPYC).", "Together these used 53 vCPU-minutes."]}}